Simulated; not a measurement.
{"formula": "KGaTe3", "space_group": "P1", "property": "spin–orbit splittings at the band edges", "method": {"name": "r²SCAN with spin–orbit coupling", "program": "dft", "known_error": "In our tests on 11 semiconductors with no atom heavier than tellurium, r²SCAN's split-off energies were typically 5% under the measured ones (in Carrier and Wei, arXiv:cond-mat/0403409), while its gaps are usually too narrow, and its spin splittings have had only one test against measurement (Sakano et al., arXiv:1205.3005)."}, "notes": ["The bands, and so the gap, were made self-consistent with spin–orbit coupling, with no atom moved.", "Coordinates of k are in the reciprocal axes of the conventional cell.", "The remaining notes are on the crystal's structure and ground state.", "The gap in r²SCAN+rVV10 is typically 20 to 30% too narrow, by our tests."], "structure": {"cell": {"a": 7.352, "b": 7.879, "c": 7.809, "alpha": 60.1, "beta": 75.02, "gamma": 86.83}, "sites": [["K", "1a", 0, 0, 0], ["K", "1a", 0.3565, 0.6208, 0.7067], ["Ga", "1a", 0.3511, 0.2445, 0.3665], ["Ga", "1a", 0.8267, 0.2677, 0.4543], ["Te", "1a", 0.0658, 1.0082, 0.4591], ["Te", "1a", 0.2819, 0.6125, 0.2565], ["Te", "1a", 0.4936, 0.0895, 0.6822], ["Te", "1a", 0.609, 0.2741, 0.0442], ["Te", "1a", 0.8433, 0.5176, 0.0696], ["Te", "1a", 0.9486, 0.4897, 0.5703]], "relaxed_in": "r²SCAN+rVV10", "starting_structure": "a calculated one from the Alexandria database"}, "values": {"r²SCAN_gap_without_the_coupling_eV": 1.52, "r²SCAN_gap_with_the_coupling_eV": 1.41, "valence_top_at": "near k = (0.1, −0.21, 0.02)", "conduction_bottom_at": "near k = (0.33, 0.44, 0.58)", "valence_spin_splitting_meV": 83, "conduction_spin_splitting_meV": 110}, "ground_state": {"method": "r²SCAN+rVV10", "program": "dft", "energy_above_hull_meV_per_atom": 48, "magnetic_order": "none"}, "notes_on_the_results": {"notes": ["Without the coupling, neither edge is a threefold level that lies clear of the other bands, so no split-off energy is given.", "Spins at the valence edge: the band's two branches lie 83 meV apart, with their spins roughly along [1 3 −2]. The edge is a valley away from the k-points at which time reversal makes them meet, so it has no linear coefficient. Of such points the band comes nearest to the edge at Γ, 41 meV lower, near which its branches part by 2αk, with α of 0.43 eV Å roughly along [3 0 1], 0.27 roughly along [1 −3 0], and 0.18 at right angles to both.", "Spins at the conduction edge: the band's two branches lie 109 meV apart, with their spins along [0 2 3]. The edge is a valley away from the k-points at which time reversal makes them meet, so it has no linear coefficient. Of such points the band comes nearest to the edge at the zone-boundary point k = (0.5, 0.5, 0.5), 72 meV higher, near which its branches part by 2αk, with α of 0.44 eV Å roughly along [2 0 −3], 0.20 roughly along [3 0 1], and next to nothing at right angles to both."]}, "run_times": {"this_property": ["r²SCAN single point (10 atoms, 3×3×3 k-mesh): 27 s on 4 vCPUs (Intel Xeon).", "r²SCAN single point (10 atoms, 120 k-points): 19 s on 16 vCPUs (Intel Xeon).", "r²SCAN single point with band energies, 2 runs (10 atoms, 3×3×3 k-mesh): 13 s (bands at 125 k-points) and 31 s (bands at 75 k-points) on 16 vCPUs.", "r²SCAN single point with band energies (10 atoms, 3×3×3 k-mesh, bands at 30 k-points): 50 s on 4 vCPUs (Intel Xeon).", "r²SCAN+SOC single point with band energies (10 atoms, 3×3×3 k-mesh, with a search for the band edges over many further k-points): 1.8 min on 16 vCPUs (Intel Xeon).", "Together these used 50 vCPU-minutes."]}}